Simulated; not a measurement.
{"formula": "LiTl3Zr3S8", "space_group": "R-3m", "property": "band gap", "method": {"name": "HSE06, without phonons or spin–orbit coupling, but for the values that name the coupling", "program": "dft", "known_error": "In our tests on 150 semiconductors to which it gave 1 to 4 eV, HSE06 missed the measured gap by 0.3 eV on average, and was up to about 1 eV too narrow in ionic ones."}, "notes": ["The change that spin–orbit coupling makes to the gap is from HSE06 made self-consistent with it.", "Coordinates of k are in the reciprocal axes of the conventional cell."], "structure": {"cell": {"a": 7.512, "c": 22.462}, "sites": [["Li", "3a", 0, 0, 0], ["Tl", "9d", 0.5, 0, 0.5], ["Zr", "9e", 0.5, 0, 0], ["S", "6c", 0, 0, 0.2681], ["S", "18h", 0.1608, 0.8392, 0.6039]], "relaxed_in": "r²SCAN", "starting_structure": "a calculated one from the Alexandria database"}, "values": {"band_gap_eV": 1.4, "gap_type": "direct", "valence_top_at": "zone-boundary point k = (0, 0, 1.5)", "conduction_bottom_at": "zone-boundary point k = (0, 0, 1.5)", "least_direct_gap_eV": 1.4, "band_gap_with_spin_orbit_eV": 1.37, "least_direct_gap_with_spin_orbit_eV": 1.37}, "ground_state": {"method": "r²SCAN", "program": "dft", "energy_above_hull_meV_per_atom": 45, "band_gap_eV": 1.01, "band_gap_with_spin_orbit_eV": 0.98, "magnetic_order": "none"}, "run_times": {"this_property": ["HSE06 single point with band energies, 2 runs (15 atoms): 11 s (16 k-points, bands at 1 k-point) and 28 s (50 k-points, bands at 3 k-points) on 16 vCPUs (Intel Xeon).", "HSE06+SOC single point with band energies (15 atoms, 16 k-points, bands at 1 k-point): 71 s on 32 vCPUs (AMD EPYC).", "Together these used 48 vCPU-minutes."]}}